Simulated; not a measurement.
{"fragment": "Ru(CO)3", "formula": "RuC3O3", "covered_by": "O*, 8 in the cell, or 7.9 a nm²", "face": "Ru(0001)", "about": "Part of a network of reactions for the thermal atomic layer deposition of Ru on itself. The slab was cut from the crystal at rev-vdW-DF2's lattice (a = 2.711, c = 4.276 Å), and is 6.4 Å thick, with its lowest 50% of atoms held. In rev-vdW-DF2's tests of this slab with Cl, CO and an adatom, a finer k-mesh than the energies' moved an energy of adsorption by up to 0.01 eV (0.5%), a wider cell (where the site was the same) by 0.01 eV (0.6%), and more held layers by 0.07 eV (3.3%), where the percentages are of those energies' mean size.", "method": "Plane-wave PAW DFT in our DFT code. rev-vdW-DF2 made the structures and vibrations, from starts that learned potentials proposed, and r²SCAN+rVV10, optB88-vdW and RPBE are single points on those structures. optB88-vdW is close kin to rev-vdW-DF2, so their agreement shows little. RPBE has no dispersion, so it binds large fragments too weakly, to the slab and to each other. A star marks what is adsorbed. Energies are electronic, with no zero-point energy unless they say so. PET-MAD ran with D3 dispersion. The slab is Ru64, with its lowest 32 atoms held, in a cell of 1.02 nm² by 25 Å, with a dipole correction. Its k-mesh is 2×2 shifted for structures and 3×3 shifted for energies, which are extrapolated from a Gaussian smearing of 0.2 eV. Each energy had a search for lower electronic states. rev-vdW-DF2's also tested for a magnet, and the other methods have spin only where it found one. In a bond or a structure the slab's atoms are marked (s) and the layer's (l), and z is from the slab's highest atom under the layer alone. Atoms count as bonded within 1.22 times the sum of their covalent radii plus 0.1 Å, and hollows of different stacking aren't told apart. Wavenumbers are with the slab held still, so by the reduced mass the stretch of a bond to one of its atoms is too low, by up to about half where that atom is much the lighter. The layer is held still too, so the stretch of a heavy atom's bond to one of its light atoms can be several times too low. The layer's copies are spectators, and whatever the equation names is added to them. Every structure has that same count, which stay whole on the slab but are arranged anew, and its energy is taken against the layer alone, as its own search arranged it, which needn't be the lowest way. What is added can squeeze the spectators into the rest of a small cell, which can cost more than on a wide face at this coverage. Only a metal atom that is added, bare or in a complex, may bond to spectators, and not if one of its ligands is their like. Any other bond to one counts as another species, and so as another step. Whether such a layer would form, or last at a process's temperature, isn't tested here.", "the_layer_alone_in_rev-vdW-DF2": {"copies_by_their_bonds": {"O to 3 Ru": 8}}, "known_errors": ["Against 9 binding energies of H, O and small molecules on Ru, Rh and Ir, derived from measurements, the mean absolute error was 0.33 eV (29% of the mean size) in rev-vdW-DF2, 0.49 (43%) in r²SCAN+rVV10, 0.33 (29%) in optB88-vdW and 0.29 (25%) in RPBE. In rev-vdW-DF2, all of them were too strong. RPBE's error is mostly that of NH₃ and two alkanes, which it binds too weakly or not at all. In rev-vdW-DF2, 7 differences between them of over 0.2 eV (0.61 on average) were 25% off, and 100% had the right sign. So rev-vdW-DF2 missed our pass mark (0.2 eV and 25%, with differences under 50% off and 85% right in sign). Trends between faces are barely tested. No measured case had a halogen, a precursor or a large ligand, or was on Mo or a compound.", "In all 26 whole reactions that were checked against tabulated enthalpies (of metal halides, carbonyls and RuO₄), all four methods put the way from the gaseous precursor to the film too far uphill, by a mean 1.6 to 1.9 eV a molecule (47% to 57% of the mean size). Their spread doesn't show this error, and how it's shared among the steps is unknown.", "That check is of clean faces. Among spectators only two values were checked, water's binding among O on Ru and CO's barrier to burning among O on Rh (with 0.44 of a layer, against the measured 0.5), and the mean absolute error was 0.18 eV (20% of the mean size) in rev-vdW-DF2, 0.33 (37%) in r²SCAN+rVV10, 0.18 (21%) in optB88-vdW and 0.27 (30%) in RPBE. These are too few for a pass.", "A lower arrangement may exist. A fragment that is no step's reactant has seldom had such a start.", "Of 161 random states and tops on covered faces, a search twice as long from another seed found one lower by over 0.1 eV for 29 (18%), by 1.12 eV at most, and only a higher one for 25. It found one for 1 of the 2 that had none.", "In 14 random cases with no spin in the narrower cells, VASP's r²SCAN+rVV10 gave the saddles' heights over their two ends within 0.008 eV of this program's on average (1.0% of their mean size), and 0.04 eV at worst."], "search": "The learned potential PET-MAD relaxed 56 starts, and then 32 changes to the lowest. Another learned potential relaxed the lowest again. DFT relaxed 5 of the proposed structures.", "reaction": "Ru(solid) + 3 CH4(g) + 3 H2O(g) → Ru(CO)3* + 9 H2(g)", "its_energy_eV": {"covered": {"rev-vdW-DF2": 5.12, "r²SCAN+rVV10": 5.67, "optB88-vdW": 4.74, "RPBE": 6.05, "range": "1.31 eV, 24% of their mean size (0.93 eV without RPBE)", "signs": "agree"}, "clean": {"rev-vdW-DF2": 3.63, "r²SCAN+rVV10": 4.07, "optB88-vdW": 3.43, "RPBE": 4.94}}, "rise_from_the_clean_face_eV": {"rev-vdW-DF2": 1.48, "r²SCAN+rVV10": 1.61, "optB88-vdW": 1.3, "RPBE": 1.1, "range": "0.51 eV, 37% of their mean size (0.31 eV without RPBE)", "signs": "agree"}, "in_rev-vdW-DF2": {"bonded": "Ru to 3 Ru; Ru to a spectator's O", "bonded_on_the_clean_face": "Ru to 3 Ru; C to 3 Ru; C to 1 Ru (×2)", "bonds_to_the_slab_Å": {"Ru1–Ru(s)": [2.73, 2.8, 2.82]}, "own_bonds_Å": {"Ru1–C2": 1.92, "C2–O3": 1.15, "Ru1–C4": 1.89, "C4–O5": 1.15, "Ru1–C6": 1.91, "C6–O7": 1.15}, "bader_charge_e": 0.45, "bader_charges_e": {"Ru1": 0.75, "C2": 0.99, "O3": -1.07, "C4": 0.94, "O5": -1.09, "C6": 0.98, "O7": -1.07}, "work_function_eV": {"the_layer_alone": 6.06, "with_it": 5.58}, "wavenumbers_cm-1": "33 40 56 72 74 98 104 124 170 353 382 400 420 433 476 493 531 539 1987 2008 2060", "to_the_nearest_spectators_Å": ["Ru1–O(l) 2.09", "C4–O(l) 3.26", "O5–O(l) 3.31"], "structure_Å": "Ru1 0.00 0.00 2.24; C2 0.31 -1.35 3.57; O3 0.53 -2.15 4.36; C4 1.60 0.90 2.71; O5 2.51 1.44 3.16; C6 -1.02 1.15 3.37; O7 -1.63 1.86 4.03; Ru(s) 1.19 0.57 -0.14; Ru(s) -1.51 0.62 -0.05; Ru(s) -0.08 -1.75 0.06; O(l) -1.55 -0.94 1.21; O(l) 1.28 3.74 1.14; O(l) 5.21 1.37 1.25"}, "notes_on_the_results": {"doubts": ["Ru(CO)3* on the clean face has a ligand that touches its Ru only by another atom than the usual C, which is 2.60 Å away."]}, "run_times": ["a search for a fragment's layers with the learned potential PET-MAD (82 atoms): 707 s on 16 vCPUs (AMD EPYC).", "anneals by molecular dynamics, and relaxations with a learned potential, and not DFT (72 atoms): 100 s on one shared H100.", "relaxations with a learned potential, and not DFT, 2 runs (72 to 79 atoms): 1 to 3 s each on one shared H100.", "rev-vdW-DF2 relaxation of a slab in our DFT code, 9 runs (72 to 79 atoms): 32 to 986 s each on 16 vCPUs (AMD EPYC, Intel Xeon).", "rev-vdW-DF2 single point on a slab in our DFT code, with a search for lower electronic states, 4 runs (72 to 79 atoms): 24 to 264 s each on 16 vCPUs (AMD EPYC).", "a search for a fragment's poses with the learned potential PET-MAD (71 atoms): 213 s on 16 vCPUs (AMD EPYC).", "a search for a fragment's poses among spectators with the learned potential PET-MAD (79 atoms): 275 s on 16 vCPUs (AMD EPYC).", "r²SCAN+rVV10 single point on a slab in our DFT code, with a search for lower electronic states, 2 runs (72 to 79 atoms): 116 to 224 s each on 16 vCPUs (AMD EPYC).", "optB88-vdW single point on a slab in our DFT code, with a search for lower electronic states, 2 runs (72 to 79 atoms): 36 to 65 s each on 16 vCPUs (AMD EPYC).", "RPBE single point on a slab in our DFT code, with a search for lower electronic states, 2 runs (72 to 79 atoms): 41 to 84 s each on 16 vCPUs (AMD EPYC, Intel Xeon).", "rev-vdW-DF2 force constants of an adsorbate by finite differences in our DFT code, 2 runs (79 atoms): 489 to 584 s each on 16 vCPUs (AMD EPYC, Intel Xeon)."]}